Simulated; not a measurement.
{"formula": "Pb3O4", "space_group": "P4_2/mbc", "property": "point defect", "of": {"defect": "interstitial H"}, "method": {"name": "HSE06 supercell at one k-point, with the atoms held where r²SCAN left them after a search in PBEsol, and corrected for its size", "program": "VASP 6.6.1, with our DFT code for the band gap and the permittivities, and pydefect 0.10.1 for the correction", "known_error": "This sort of defect wasn't checked systematically, but donors' levels deeper than 0.1 eV were 0.3 eV from measured ones on average, and anion vacancies' 0.5 eV."}, "notes": ["Charges from +1 to −1 were calculated, in a supercell of 56 atoms whose images lie 11.1 Å apart. There, at one mean-value k-point, away from Γ, VASP relaxed 14 defect structures with PBEsol, and then, with r²SCAN, the best at each charge that the defect held. A relaxation stops, often at its first step in the second functional, once it is predicted to gain under 4 meV more in the first or 8 meV in the second, and that gain is counted. One that runs out of steps may have up to 50 meV left. The size correction (after Kumagai and Oba) uses a static permittivity of 14.4 to 16.2 by axis.", "Only its likeliest places were calculated, so a lower one may have been missed. Only the nearest neighbours are listed, so longer bonds may be left out.", "The remaining notes are on the crystal's structure and ground state.", "The gap in r²SCAN is typically 20 to 30% too narrow, by our tests."], "values": {"host_band_gap_eV": 2.09, "stable_charges": [1, -1], "transition_levels": [{"charges": "+1/-1", "above_valence_band_eV": 1.72, "below_conduction_band_eV": 0.38}]}, "structure": {"cell": {"a": 8.902, "c": 6.631}, "sites": [["Pb", "4d", 0, 0.5, 0.25], ["Pb", "8h", 0.1453, 0.1641, 0], ["O", "8g", 0.3289, 0.8289, 0.25], ["O", "8h", 0.0945, 0.6342, 0]], "relaxed_in": "r²SCAN", "starting_structure": "a measured one from the Crystallography Open Database"}, "ground_state": {"method": "r²SCAN", "program": "our DFT code", "energy_above_hull_meV_per_atom": 0, "magnetic_order": "none"}, "notes_on_the_results": {"notes": ["VASP then ran HSE06 on four of the defect's structures and on the perfect cell, with the atoms held. Those are the states that were stable in r²SCAN or might become so, and the hybrid hasn't tested any other charge. The valence-band top is the perfect cell's highest level, moved by r²SCAN's step from its k-point to the true top, and the gap of 2.1 eV is HSE06's by our DFT code. These values leave out spin–orbit coupling, which narrows the ground state's gap by 0.04 eV.", "As the Fermi level rises through the gap, the defect's charge goes from +1 to −1. (+1/−1) lies 1.72 eV above the valence-band top and 0.38 eV below the conduction-band bottom. It takes more than one electron at once (negative U), and there the charge 0 lies 0.35 eV higher by a hydrogen-like estimate.", "Counting from the valence-band top, the study from r²SCAN's energies, in the same gap, has (+1/−1) at 1.61 eV.", "At a charge of +1, it has 1 O at 0.97 Å. At a charge of −1, it has 1 O at 0.98 Å, and 2 O atoms have moved 0.8 Å towards it."]}, "run_times": {"this_property": ["Our DFT code, r²SCAN single point (28 atoms, 16 k-points): 15 s on 4 vCPUs (Intel Xeon 6975P-C).", "Our DFT code, HSE06 single point (28 atoms, 16 k-points): 82 s on 16 vCPUs (AMD EPYC).", "Our DFT code, r²SCAN single point with band energies (28 atoms, 54 k-points, bands at 4 k-points): 45 s on 4 vCPUs (Intel Xeon Platinum 8375C).", "Our DFT code, r²SCAN DFPT Γ-point phonons, permittivity and Born charges with their ground state (28 atoms, 36 k-points, further k-points of its own for the field's response): 6.3 min on 4 vCPUs (Intel Xeon 6975P-C).", "pydefect, finite-size charge corrections, 23 runs: 2 to 5 s each on 4 vCPUs (Intel Xeon), summing to 58 s.", "Its runs, timed or not, include those on the perfect crystal, and the semilocal search for the defect's structures."]}}